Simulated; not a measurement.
{"formula": "Ta4CoSi", "space_group": "P4/mcc", "property": "orbital make-up of the electronic states", "method": {"name": "r²SCAN, with Löwdin's projections of the states", "program": "our DFT code", "known_error": "In our tests on 61 crystals, our DFT code and VASP agreed within 0.05 eV on a centre and 1 point on a share nine times in ten, but another choice of orbitals often changes a share by 10 to 60% of itself, and typically moves a centre by 0.1 eV, or by 0.3 for an early metal's d and 0.7 for a metal's p."}, "notes": ["Our DFT code projects the states on free atoms' orbitals, made orthogonal by Löwdin's method, and our own script averages over energy, so counts and shares are approximate.", "A shell's centre is the mean energy of the middle 80% of its filled states, over all its element's atoms, and its marks are the means around their 10% and 90% points. Its count includes its share of the bonds, so a formally empty shell has one too.", "Energies are from the Fermi level, and states are counted down to −12 eV, or −17 for Ta 5d and Si 3p. A shell may have gaps between its marks, so its centre is a mean and needn't be a level. Weight in a distant band can pull a mark far out, and the centre too.", "Densities of states are of both spins, and are converged to about 5%, except beside narrow peaks and in dips. Those at the Fermi level are averaged over about 0.1 eV, so beside a steep edge they take in its tail.", "The rest of the states lies in shells that aren't named, such as most elements' outer s, or in no orbital, as between the atoms. Most metals' empty p shells aren't projected on, so their neighbours' counts and shares take in part of that weight.", "These states are calculated without spin–orbit coupling, which would split Ta 5d.", "The remaining notes are on the crystal's structure and ground state.", "r²SCAN puts the magnetic metals Cr, Fe and Co too low in energy beside many of their compounds, so one that has been made can seem unstable, most of all where that element is among its competing phases."], "caution": "The crystal's structure or ground state is in some doubt; see the notes after the results.", "values": {"filled_shells": {"Ta 5d": {"electrons_per_atom": 4.0, "centre_eV": -2.27, "lower_mark_eV": -4.8, "upper_mark_eV": -0.5}, "Co 3d": {"electrons_per_atom": 7.8, "centre_eV": -2.29, "lower_mark_eV": -3.7, "upper_mark_eV": -0.8}, "Si 3p": {"electrons_per_atom": 3.0, "centre_eV": -4.19, "lower_mark_eV": -8.0, "upper_mark_eV": -1.6}}, "states_at_the_fermi_level_per_eV_per_atom": 0.71, "mean_states_per_eV_per_atom_in_ranges_from_the_fermi_level": {"−1.5 to 0 eV": 0.97, "−0.3 to 0 eV": 0.82, "0 to 0.3 eV": 0.61, "0 to 1.5 eV": 0.6}, "shares_at_the_fermi_level_percent": {"Ta 5d": 74, "Co 3d": 13, "Si 3p": 2, "the rest": 11}, "states_at_the_fermi_level_per_eV_per_atom_of_its_element": {"Ta 5d": 0.79, "Co 3d": 0.55, "Si 3p": 0.067}}, "structure": {"cell": {"a": 6.172, "c": 4.97}, "sites": [["Ta", "8m", 0.1518, 0.3307, 0], ["Co", "2a", 0, 0, 0.25], ["Si", "2c", 0.5, 0.5, 0.25]], "relaxed_in": "r²SCAN", "starting_structure": "a calculated one, made by putting other elements into a structure from the Materials Project or the Crystallography Open Database and relaxing it with the learned potential PET-OMat"}, "ground_state": {"method": "r²SCAN", "program": "our DFT code", "energy_above_hull_meV_per_atom": 25, "magnetic_order": "none"}, "notes_on_the_results": {"notes": ["Within 1.5 eV of the Fermi level the density of states, per eV and atom and averaged over about 0.1 eV, is highest (1.35) at −0.85 eV. Within 1.5 eV of the Fermi level it is lowest (0.41) at +0.35 eV.", "The remaining notes are on the crystal's structure and ground state.", "The crystal lies 25 meV per atom above another structure of this formula, one from OQMD in space group I422."]}, "run_times": {"this_property": ["Our DFT code, r²SCAN single point with density of states (12 atoms, 252 k-points, 1,573-point k-mesh for the density of states): 20 s on 16 vCPUs (AMD EPYC)."]}}